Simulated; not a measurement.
{"formula": "Y4In2CN", "space_group": "P-3m1", "property": "relaxed structure and formation energy", "method": {"name": "r²SCAN", "program": "dft", "known_error": "On alloys and other crystals with few anions or none in our tests, it missed measured formation enthalpies by 0.05 eV per atom and volumes by 1.5% on average. Its competing phases and elements may have used any of our builds. Put on one zero, their energies agreed within 0.13 meV per atom in nine of ten, but about one magnetic run in fifty ended in another state."}, "notes": ["A learned potential took the relaxation's first steps, and DFT finished it. No distortion of lower symmetry was looked for, except any that an order of spins or orbitals brings, so the crystal may be unstable against one.", "The hull is built from a list of measured and predicted phases of these elements, in the same method. Most of those were relaxed by a learned potential and then loosely by DFT, which in a few left the potential's cell as it was.", "In our tests the cohesive energies of 22 transition metals missed by 0.4 eV per atom on average, and a compound carries its elements' errors in proportion.", "The states at the Fermi level are averaged over about 0.1 eV.", "A label such as Y1 counts that element's sites, in the structure's order.", "Our list of phases has no other structure of this formula, so none was compared."], "structure": {"cell": {"a": 3.577, "c": 15.949}, "sites": [["Y", "2d", "1/3", "2/3", 0.0851], ["Y", "2d", "1/3", "2/3", 0.4165], ["In", "2d", "1/3", "2/3", 0.7465], ["C", "1a", 0, 0, 0], ["N", "1b", 0, 0, 0.5]], "relaxed_in": "r²SCAN", "before_relaxation": {"source": "a calculated one from the Open Quantum Materials Database", "space_group": "P-3m1", "cell": {"a": 3.574, "c": 16.049}, "sites": [["Y", "2d", "1/3", "2/3", 0.0848], ["Y", "2d", "1/3", "2/3", 0.4167], ["In", "2d", "1/3", "2/3", 0.747], ["C", "1a", 0, 0, 0], ["N", "1b", 0, 0, 0.5]]}}, "values": {"formation_energy_eV_per_atom": -0.865, "energy_above_hull_meV_per_atom": 109, "cohesive_energy_eV_per_atom": 5.07, "band_gap_eV": 0.0, "states_at_fermi_level_per_eV_per_atom": 0.43, "unenhanced_sommerfeld_coefficient_mJ_per_K2_per_mol_of_atoms": 1.01, "density_g_per_cm3": 5.74, "volume_Å3_per_atom": 22.09, "magnetic_order": "none", "dimensions_of_bonding": 3, "is_polar": false, "nearest_neighbours_Å": {"Y–N": 2.46, "Y–C": 2.47, "Y–In": 3.32}, "neighbours": {"Y1": "3 C at 2.47 Å, 3 In at 3.39 Å and 9 Y (3 at 3.41 and 6 at 3.58 Å)", "Y2": "3 N at 2.46 Å, 3 In at 3.32 Å and 9 Y (3 at 3.37 and 6 at 3.58 Å)", "In": "6 Y (3 at 3.32 and 3 at 3.39 Å) and 6 In at 3.58 Å [anticuboctahedron]", "C": "6 Y at 2.47 Å [CY₆ octahedron]", "N": "6 Y at 2.46 Å [NY₆ octahedron, angles 87 to 93°]"}, "lowest_mixture_of_other_formulas": [{"formula": "Y3InC", "space_group": "Pm-3m", "share_of_atoms": 0.42, "formation_energy_eV_per_atom": -0.691, "structure_is_from": "the Materials Project"}, {"formula": "Y3In5", "space_group": "Pnma", "share_of_atoms": 0.266, "formation_energy_eV_per_atom": -0.621, "structure_is_from": "the Materials Project"}, {"formula": "YN", "space_group": "Fm-3m", "share_of_atoms": 0.25, "formation_energy_eV_per_atom": -1.959, "structure_is_from": "the Materials Project"}, {"formula": "Y4C7", "space_group": "P2_1/c", "share_of_atoms": 0.065, "formation_energy_eV_per_atom": -0.451, "structure_is_from": "the Materials Project"}], "energy_above_that_mixture_meV_per_atom": 109}, "notes_on_the_results": {"notes": ["Through its 3 C, Y1 shares edges with 3 Y, and corners with 9 Y (Y–C–Y 93 to 180°). Through its 3 N, Y2 shares edges with 3 Y, and corners with 9 Y (Y–N–Y 93 to 180°). That count leaves out In.", "The formation energy is relative to hcp Y (ferromagnetic in r²SCAN, unlike the real metal; the moments lower that metal by about 40 meV per Y atom), tetragonal In, graphite and N₂ molecules.", "No lower state came from starting with parallel or opposed spins. The first, coarse run had moments, which died in the relaxation."]}, "run_times": {"relaxation_and_ground_state": ["The learned potential PET-MAD, first guess at the structure, which DFT may not use (8 atoms): 10 s on 4 vCPUs (AMD EPYC).", "r²SCAN single point, 9 runs (8 atoms): from 4 s (225 k-points, light settings) to 16 s (225 k-points, spin-polarised, light settings) on 4 vCPUs, summing to 96 s.", "r²SCAN single point, 3 runs (16 atoms, spin-polarised, light settings): from 10 s to 26 s (both of those: 144 k-points) on 16 vCPUs (AMD EPYC), summing to 52 s.", "r²SCAN relaxation, 2 runs (8 atoms): 12 s (784 k-points, 4 steps) and 13 s (324 k-points, spin-polarised, 5 steps) on 16 vCPUs (AMD EPYC).", "r²SCAN single point with band energies (8 atoms, 288 k-points, bands at 183 k-points): 6 s on 16 vCPUs (AMD EPYC).", "Together these used 29 vCPU-minutes."]}}